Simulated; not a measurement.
{"property": "core-level binding energies and their shifts (XPS)", "surface": "α-cristobalite SiO₂(101) with 4.9 single silanols per nm²", "species": "What this step leaves on the surface.", "step": "β-hydride elimination, on α-cristobalite SiO₂(101) with 4.9 single silanols per nm²: first Hf(OMe)₄ monomer binds at O–H and loses OMe as MeOH; and in this step the grafted group's OMe gives a hydrogen to the central atom and leaves", "equation": "O–Hf(OMe)₃* → O–HfH(OMe)₂* + H₂C=O", "notation": "A star marks what is bound to the surface. The atoms before a grafted atom count the surface's hydrogens that its ligands have taken, and it may be bonded to more. OMe is methoxo.", "molecules": ["Hf(OMe)₄, tetramethoxohafnium"], "structure_from": "r²SCAN+rVV10 in our DFT code relaxed it, after a search with a learned potential. In that functional the step's energy is +3.12 eV, where a negative one is downhill. That doesn't show that the step occurs, and the product may have lower forms.", "series": ["Core levels after a step on α-cristobalite SiO₂(101) with 4.9 single silanols per nm²: first M(OMe)₄ binds at O–H and loses OMe as MeOH; and in this step the grafted group's OMe gives a hydrogen to the central atom and leaves, changing the central atom M", "Core levels after a step on α-cristobalite SiO₂(101) with 4.9 single silanols per nm²: first HfL₄ binds at O–H and loses L as HL; and in this step the grafted group's L gives a hydrogen to the central atom and leaves, changing the ligand L"], "slab": "The slab was cut from the bulk crystal, with two sheets of tetrahedra. Its lowest layers are held at the bulk's places, and their cut bonds are capped with H. Its top was annealed with the learned potential PET-MAD-S 1.6, and r²SCAN+rVV10 then chose among several forms. Here its cell has 66 O, 32 Si, 22 H, Hf and 2 C in all, on 1.63 nm², which makes 0.61 of the added species per nm².", "definition": "A binding energy is the energy that takes one electron out of that atom's core shell, with the other electrons relaxed and the nuclei held, as in the main line of an X-ray photoelectron spectrum (XPS). It counts from the clean face's vacuum level, with the substrate's own lines held where they are on the clean face, as spectra are aligned in practice. A measured spectrum counts from the sample's Fermi level, and so lies several eV lower, so it's the distances between the lines here, the substrate's included, that compare with one. A shift is this line less the other, so that a positive one is a higher binding energy. Its initial-state part is the change in the depth of the shell's Kohn–Sham level without a hole, and its final-state part is the rest, which is negative where the hole is better screened. Satellites, multiplets and vibrations are left out.", "method": "Plane-wave PAW DFT in VASP 6.6.1, in r²SCAN, HSE06 and PBEsol, all on that one structure, with a cutoff of 450 eV, real-space projectors, Gaussian smearing of 0.05 eV, the Γ point, and the Coulomb kernel cut off across the vacuum. The PAW files are O, Si_GW, H, Hf_sv_GW and C. Each energy is the difference of two self-consistent total energies, with and without the hole (ΔSCF). The hole is spherical and has no spin, and the rest of the core is frozen. The runs have no spin. The electron leaves the slab. Our own classical correction turns the thin slab, with a hole in every cell, into a thick solid with one hole. It treats the hole as a charge in a layered dielectric (after Komsa and Pasquarello, Phys. Rev. Lett. 110, 095505, 2013), whose permittivity is the slab's own answer to a field in r²SCAN. With a hole the bands' fillings are held, with few or no empty bands, so VASP's warnings of too few bands and of their order are expected. The energy is minimised until a step gains under 3 meV, or for at most 16 steps (twice, if those still gain over 30), in PBEsol from the ground state's orbitals, and then in each other functional from the last one's. That aims at the state which grows out of the ground state, though where the hole pulls an empty level down, electrons can drift into it. Charges are Bader's, from critic2, and count the hole's own. They're only a rough guide to a shift, since a hole makes its atom's basin swell, and the border between two atoms of one element moves easily. So a species' gain of Bader electrons overstates what the hole draws from the slab, most of all where its atom is bonded to the surface. A bond here is a distance within about 0.4 Å of the sum of two covalent radii.", "scale": "The calculation gives only differences, so each functional is made to match one measured line of each element, which no shift depends on: Hf 4f7/2 at 14.2 eV from the Fermi level in hafnium (as given by the X-Ray Data Booklet), with HSE06 made to match r²SCAN on HfCl4 gas instead; O 1s at 539.9 eV in H2O gas (as given by Ozaki et al., 2016); C 1s at 290.84 eV in CH4 gas (as given by Wang and Chong, 2025); Si 2p3/2 at 107.1 eV in SiH4 gas (our estimate from the 107.3 eV that Ozaki et al., 2016 give for Si 2p, which we take for the doublet's centre). ", "known_errors": "Our lab check was on OH, water and small molecules on oxides, half of them on TiO₂. r²SCAN missed 14 measured shifts between two lines of one element in one sample by 0.30 eV on average, or 11% of their mean size (HSE06 by 0.31 eV and PBEsol by 0.29 eV), and by 1.1 at most, and had the right sign in 14 of the 14 of 0.2 eV or more. It missed 4 distances between lines of unlike elements by 0.34 eV on average, or 0.16% (HSE06 by 0.26 eV and PBEsol by 0.53 eV), and by 0.5 at most. That met our own marks. It had no case like this one, with such a species on this sort of substrate, so these values' errors may be larger. A transition metal's own line in a compound is less sure: r²SCAN missed 6 measured shifts of Ti, Cr, Fe and Co between gases by 0.45 eV on average, or 18% (HSE06 by 0.30 eV). The scale of Hf is set in a metallic crystal, and carries over to other materials less well. On such scales r²SCAN's binding energies of gases were off from measurements by -0.1 to +0.1 eV for Sn, -1.2 to -0.3 eV for Ti, -1.1 to -0.3 eV for Cr, +0.3 to +0.4 eV for Fe and +0.2 to +0.9 eV for Co (at most 0.3%), and no other element was tested. A distance between such a line and another element's has that error too, and shifts between like compounds should be surer. On the molecules by which we chose the PAW files, r²SCAN's shifts differed on average from those of all-electron PySCF, whose whole core relaxes, by 0.04 eV for Hf (2%; 3 molecules; 0.25 eV in the final-state part alone), 0.03 eV for O (2%; 8 molecules; 0.05 eV in the final-state part alone), 0.05 eV for C (1%; 10 molecules; 0.03 eV in the final-state part alone) and 0.18 eV for Si (7%; 6 molecules; 0.11 eV in the final-state part alone). In tests on a few insulators and semiconductors, a line moved by 0.03 eV on average and 0.16 at most with the holes twice as far apart, at the same coverage (21 holes, in PBEsol); by 0.03 eV on average and 0.10 at most with a thicker slab (9 holes, in PBEsol); by 0.01 eV on average and 0.08 at most with a finer k-mesh (15 holes, in PBEsol); by 0.03 eV on average and 0.13 at most with a cutoff of 600 eV and exact projectors (9 holes, in r²SCAN). Between our thin slabs of one compound, the distance of the substrate's own lines from each other varies by up to about 0.4 eV (0.7 in SrTiO₃). No shift of a surface species from a free molecule was checked against measurements, and such a one also has the error of the face's vacuum level. The lines are for this coverage, and include the field of the species in the other cells. In three PBEsol tests outside metals, a quarter of the coverage moved a line by 0.14 to 0.37 eV, or 14 to 27% of the species' change to the vacuum level. A line also depends on its structure: bonds 0.02 Å shorter moved one molecule's Hf 4f by 0.22 eV.", "substrate": {"about": "Its own lines are of a hole on one atom near the clean slab's middle, which is only 4 Å under its outermost atoms, moved by their initial-state shifts to the mean of that element's atoms there.", "binding_energy_eV": {"Si 2p3/2": {"r²SCAN": 108.64, "HSE06": 108.69, "PBEsol": 108.4}, "O 1s": {"r²SCAN": 537.97, "HSE06": 537.95, "PBEsol": 537.94}}, "electronic_permittivity_in_the_slab's_middle_in_r²SCAN": 2.2, "change_of_the_vacuum_level_from_the_clean_face's_in_r²SCAN_eV": -0.08}, "lines": [{"line": "Hf 4f7/2", "atom": "Hf1", "which_is": "Hf in C2H7HfO2, bonded to H and 2 O, and to 2 O of the surface", "atoms_like_it_with_itself": 1, "bond_lengths_ang": {"H": [1.84], "O": [1.95, 2.01], "surface O": [1.94, 2.33]}, "height_over_the_clean_face's_outermost_heavy_atom_ang": 1.1, "binding_energy_eV": {"r²SCAN": 22.3, "HSE06": 22.3, "PBEsol": 21.98}, "shifts": [{"from": "free Hf(OMe)4's Hf bonded to 4 O", "eV": {"r²SCAN": 0.78, "HSE06": 0.75, "PBEsol": 0.78}, "initial-state_part_in_r²SCAN_eV": 1.44, "final-state_part_in_r²SCAN_eV": -0.66}], "in_r²SCAN": {"bader_charge_without_and_with_the_hole_e": [2.48, 2.56], "species'_gain_of_bader_electrons_with_the_hole": 0.31, "correction_for_the_hole's_images_already_included_eV": 2.17}}, {"line": "O 1s", "atom": "O2", "which_is": "O in C2H7HfO2, bonded to C and Hf", "atoms_like_it_with_itself": 2, "bond_lengths_ang": {"C": [1.43], "Hf": [2.01]}, "hydrogen_bonds": ["accepted from O, 1.73 Å from the H"], "height_over_the_clean_face's_outermost_heavy_atom_ang": 1.3, "binding_energy_eV": {"r²SCAN": 537.13, "HSE06": 537.11, "PBEsol": 537.26}, "shifts": [{"from": "the substrate's own line", "eV": {"r²SCAN": -0.85, "HSE06": -0.84, "PBEsol": -0.68}, "initial-state_part_in_r²SCAN_eV": -0.42, "final-state_part_in_r²SCAN_eV": -0.43}, {"from": "free Hf(OMe)4's O bonded to C and Hf", "eV": {"r²SCAN": 0.24, "HSE06": 0.24, "PBEsol": 0.26}, "initial-state_part_in_r²SCAN_eV": 0.92, "final-state_part_in_r²SCAN_eV": -0.68}], "in_r²SCAN": {"bader_charge_without_and_with_the_hole_e": [-1.24, -0.71], "species'_gain_of_bader_electrons_with_the_hole": 0.16, "range_of_the_like_atoms'_initial-state_shifts_from_this_one_eV": [0.0, 0.23], "correction_for_the_hole's_images_already_included_eV": 2.2}}, {"line": "C 1s", "atom": "C3", "which_is": "C in C2H7HfO2, bonded to 3 H and O", "atoms_like_it_with_itself": 2, "bond_lengths_ang": {"H": [1.09, 1.09, 1.09], "O": [1.43]}, "height_over_the_clean_face's_outermost_heavy_atom_ang": 2.2, "binding_energy_eV": {"r²SCAN": 291.81, "HSE06": 291.84, "PBEsol": 291.74}, "shifts": [{"from": "free Hf(OMe)4's C bonded to 3 H and O", "eV": {"r²SCAN": -0.17, "HSE06": -0.16, "PBEsol": -0.19}, "initial-state_part_in_r²SCAN_eV": 0.46, "final-state_part_in_r²SCAN_eV": -0.63}], "in_r²SCAN": {"bader_charge_without_and_with_the_hole_e": [0.57, -0.57], "species'_gain_of_bader_electrons_with_the_hole": 0.11, "range_of_the_like_atoms'_initial-state_shifts_from_this_one_eV": [0.0, 0.22], "correction_for_the_hole's_images_already_included_eV": 2.27}}, {"line": "O 1s", "atom": "O4", "which_is": "surface O bonded to H and Si, and to Hf of the species", "atoms_like_it_with_itself": 1, "bond_lengths_ang": {"H": [0.97], "Si": [1.67], "species Hf": [2.33]}, "height_over_the_clean_face's_outermost_heavy_atom_ang": 0.0, "binding_energy_eV": {"r²SCAN": 539.66, "HSE06": 539.66, "PBEsol": 539.55}, "shifts": [{"from": "the substrate's own line", "eV": {"r²SCAN": 1.69, "HSE06": 1.71, "PBEsol": 1.61}, "initial-state_part_in_r²SCAN_eV": 1.47, "final-state_part_in_r²SCAN_eV": 0.22}], "in_r²SCAN": {"bader_charge_without_and_with_the_hole_e": [-1.45, -0.91], "correction_for_the_hole's_images_already_included_eV": 2.07}}, {"line": "O 1s", "atom": "O5", "which_is": "surface O bonded to Si, and to Hf of the species", "atoms_like_it_with_itself": 1, "bond_lengths_ang": {"Si": [1.61], "species Hf": [1.94]}, "height_over_the_clean_face's_outermost_heavy_atom_ang": -0.3, "binding_energy_eV": {"r²SCAN": 537.16, "HSE06": 537.14, "PBEsol": 537.19}, "shifts": [{"from": "the substrate's own line", "eV": {"r²SCAN": -0.81, "HSE06": -0.81, "PBEsol": -0.75}, "initial-state_part_in_r²SCAN_eV": -0.28, "final-state_part_in_r²SCAN_eV": -0.53}], "in_r²SCAN": {"bader_charge_without_and_with_the_hole_e": [-1.45, -0.82], "correction_for_the_hole's_images_already_included_eV": 2.06}}], "agreement_of_the_functionals": {"shifts_whose_sign_they_agree_on": 6, "shifts_whose_sign_they_disagree_on": 0, "their_mean_span": "0.07 eV, or 9% of the shifts' mean size"}, "clean_face's_top_atoms'_binding_energies_in_r²SCAN_eV": ["O bonded to H and Si, 0.3 Å deep: 538.52", "O bonded to 2 Si, 1.3 Å deep: 538.13", "O bonded to 2 Si, 1.9 Å deep: 538.04", "O bonded to 2 Si, 2.9 Å deep: 537.98"], "structure": {"about": "In Å, with z along the outward normal. The atoms with lines are numbered, and the rest of the species and the slab's nearest atoms follow.", "cell_ang": [[12.857, 0.0, 0.0], [-2.052, 12.692, 0.0], [0.0, 0.0, 22.0]], "atoms": ["Hf1 0.00 0.00 0.00", "O2 0.94 -1.76 0.27", "C3 0.66 -2.82 1.18", "O4 2.09 0.19 -1.01", "O5 -1.34 -0.22 -1.38", "C 1.19 2.96 0.43", "O 0.26 1.93 0.18", "H 2.16 2.55 0.74", "H 1.33 3.56 -0.47", "H 0.82 3.61 1.23", "H -0.88 -0.21 1.60", "H 1.60 -3.19 1.60", "H 0.02 -2.48 1.99", "H 0.17 -3.64 0.65", "H 2.61 -0.59 -0.79", "Si -1.54 -0.83 -2.86", "Si 2.35 0.89 -2.51", "H 1.78 -2.74 -0.88", "H -1.09 2.84 -0.52", "O 0.98 1.67 -2.80", "O -0.99 0.26 -3.93", "O -0.67 -2.19 -2.98", "O 2.54 -0.29 -3.58", "O 3.60 1.88 -2.39", "O -3.06 -1.22 -3.19", "O 2.41 -3.33 -1.36", "O -1.77 3.39 -0.97", "O -0.15 5.03 -2.36", "O 2.35 5.17 -3.12", "Si -0.21 1.68 -3.92", "Si -1.43 4.04 -2.41", "O 4.69 -1.48 -2.79"]}, "run_times": ["the ground state of a slab in VASP, in PBEsol and then r²SCAN and then HSE06, with its answer to a field (123 atoms): 2,323 s on 16 vCPUs (AMD EPYC).", "a core hole of a slab in VASP, in PBEsol and then r²SCAN and then HSE06, 5 runs (123 atoms): 807 to 1,118 s each on 16 vCPUs (AMD EPYC)."]}